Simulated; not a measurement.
{"formula": "Bi2(SO4)3", "space_group": "R-3", "property": "effective masses", "method": {"name": "r²SCAN without spin–orbit coupling or phonons, as the bare bands' conductivity masses, averaged over each edge's carriers at 300 K", "program": "The DFT code and BoltzTraP2 26.3.1"}, "notes": ["A carrier's mass is the harmonic mean over directions.", "The distance to the next band is the least at one k-point, among the states within 0.1 eV of the edge.", "Spin–orbit coupling on its heavy atoms can change the masses markedly.", "Coordinates of k are in the reciprocal axes of the conventional cell.", "The remaining notes are on the crystal's structure and ground state.", "With spin–orbit coupling a gap in r²SCAN is usually too narrow, so it needn't be nearer the real one than the gap without."], "caution": "Some of these results are doubtful; see the notes after them.", "structure": {"cell": {"a": 9.114, "c": 24.011}, "sites": [["Bi", "6c", 0, 0, 0.1417], ["Bi", "6c", 0, 0, 0.3501], ["S", "18f", 0.0068, 0.2849, 0.7489], ["O", "18f", 0.006, 0.787, 0.1949], ["O", "18f", 0.0263, 0.2213, 0.0848], ["O", "18f", 0.0662, 0.4971, 0.0619], ["O", "18f", 0.091, 0.2215, 0.7105]], "relaxed_in": "r²SCAN", "starting_structure": "a calculated one from the Alexandria database"}, "values": {"electron_mass_mₑ": 4.6, "electron_masses_by_direction_mₑ": {"in the ab plane": 4.4, "along c": 5.1}, "electron_density_of_states_mass_mₑ": 9.1, "effective_density_of_conduction_states_at_300_K_per_cm3": 6.9e+20, "conduction_bottom_at": "near k = (0, 0, 1)", "distance_to_the_next_conduction_band_eV": 0.0, "hole_mass_mₑ": 12, "hole_masses_by_direction_mₑ": {"in the ab plane": 9.2, "along c": 25}, "hole_density_of_states_mass_mₑ": 18, "effective_density_of_valence_states_at_300_K_per_cm3": 1.9e+21, "valence_top_at": "Γ", "distance_to_the_next_valence_band_eV": 0.0}, "ground_state": {"method": "r²SCAN", "program": "dft", "energy_above_hull_meV_per_atom": 25, "magnetic_order": "none"}, "notes_on_the_results": {"notes": ["The valence band comes within 0.02 eV of its top at a point near k = (0, 0, 1) too.", "HSE06 puts the conduction bottom at zone-boundary point k = (0, 0, 1.5), so the electrons' masses may differ from these.", "HSE06 puts the valence top at zone-boundary point k = (0, 0, 1.5), so the holes' masses may differ from these.", "With spin–orbit coupling the conduction bottom is at Γ, so the electrons' masses may differ from these.", "The remaining notes are on the crystal's structure and ground state.", "The crystal lies 25 meV per atom above another structure of this formula, one from the Materials Project in space group C2/c.", "Without spin–orbit coupling, a wide gap in r²SCAN of an oxide of Bi is typically within about 10% of the measured edge of absorption."], "on_the_method": {"known_error": "We have no test on bands as narrow as its electrons' and holes', whose masses depend strongly on the functional, and whose real carriers often hop as small polarons."}}, "run_times": {"this_property": ["r²SCAN single point with band energies, 6 runs (34 atoms, 16 k-points): from 12 s (bands at 18 k-points) to 73 s (bands at 320 k-points) on 16 vCPUs (AMD EPYC), summing to 4.4 min.", "r²SCAN single point with band energies (34 atoms, 16 k-points, bands at 2 k-points): 20 s on 4 vCPUs (AMD EPYC).", "BoltzTraP2, band interpolation and Boltzmann transport (34 atoms, 11 bands, 500 irreducible k-points): 15 s on 4 vCPUs (AMD EPYC).", "Together these used 73 vCPU-minutes."]}}